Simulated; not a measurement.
{"formula": "Ba2Ag6Zn3", "space_group": "P-62m", "property": "relaxed structure and formation energy", "method": {"name": "r²SCAN", "program": "dft", "known_error": "On alloys and other crystals with few anions or none in our tests, it missed measured formation enthalpies by 0.05 eV per atom and volumes by 1.5% on average. Its competing phases and elements may have used any of our builds. Put on one zero, their energies agreed within 0.13 meV per atom in nine of ten, but about one magnetic run in fifty ended in another state."}, "notes": ["A learned potential took the relaxation's first steps, and DFT finished it. No distortion of lower symmetry was looked for, except any that an order of spins or orbitals brings, so the crystal may be unstable against one.", "The hull is built from a list of measured and predicted phases of these elements, in the same method. Most of those were relaxed by a learned potential and then loosely by DFT, which in a few left the potential's cell as it was.", "In our tests the cohesive energies of 22 transition metals missed by 0.4 eV per atom on average, and a compound carries its elements' errors in proportion.", "The states at the Fermi level are averaged over about 0.1 eV.", "A label such as Ag1 counts that element's sites, in the structure's order.", "The formation energy is relative to bcc Ba, fcc Ag and hcp Zn.", "Our list of phases has no other structure of this formula, so none was compared."], "structure": {"cell": {"a": 8.122, "c": 4.491}, "sites": [["Ba", "2c", "1/3", "2/3", 0], ["Ag", "3f", 0.1968, 0, 0], ["Ag", "3g", 0.7149, 0, 0.5], ["Zn", "3g", 0.3679, 0, 0.5]], "relaxed_in": "r²SCAN", "before_relaxation": {"source": "a calculated one from the Alexandria database", "space_group": "P-62m", "cell": {"a": 8.166, "c": 4.586}, "sites": [["Ba", "2c", "1/3", "2/3", 0], ["Ag", "3f", 0.1991, 0, 0], ["Ag", "3g", 0.7174, 0, 0.5], ["Zn", "3g", 0.3708, 0, 0.5]]}}, "values": {"formation_energy_eV_per_atom": -0.136, "energy_above_hull_meV_per_atom": 90, "cohesive_energy_eV_per_atom": 2.47, "band_gap_eV": 0.0, "states_at_fermi_level_per_eV_per_atom": 0.36, "unenhanced_sommerfeld_coefficient_mJ_per_K2_per_mol_of_atoms": 0.84, "density_g_per_cm3": 7.24, "volume_Å3_per_atom": 23.32, "magnetic_order": "none", "dimensions_of_bonding": 3, "is_polar": false, "nearest_neighbours_Å": {"Ag–Zn": 2.64, "Ba–Ag": 3.4}, "neighbours": {"Ba": "9 Ag (3 at 3.40 and 6 at 3.69 Å) and 6 Zn at 3.42 Å", "Ag1": "2 Zn at 2.64 Å, 6 Ag (2 at 2.77 and 4 at 3.04 Å) and 2 Ba at 3.40 Å", "Ag2": "3 Zn (2 at 2.72 and 1 at 2.82 Å), 4 Ag at 3.04 Å and 4 Ba at 3.69 Å", "Zn": "5 Ag (2 at 2.64, 2 at 2.72 and 1 at 2.82 Å) and 4 Ba at 3.42 Å"}, "lowest_mixture_of_other_formulas": [{"formula": "BaAg3Zn2", "space_group": "Cmcm", "share_of_atoms": 0.818, "formation_energy_eV_per_atom": -0.225, "structure_is_from": "OQMD"}, {"formula": "BaAg2", "space_group": "P6/mmm", "share_of_atoms": 0.091, "formation_energy_eV_per_atom": -0.291, "structure_is_from": "the Materials Project"}, {"formula": "BaAg5", "space_group": "P6/mmm", "share_of_atoms": 0.091, "formation_energy_eV_per_atom": -0.164, "structure_is_from": "the Materials Project"}], "energy_above_that_mixture_meV_per_atom": 90}, "notes_on_the_results": {"notes": ["The BaAg₂ in the mixture lies 7 meV per atom below a measured form, which is in space group Imma (COD 2009180).", "No lower state came from starting with parallel spins."]}, "run_times": {"relaxation_and_ground_state": ["The learned potential PET-MAD, first guess at the structure, which DFT may not use (11 atoms): 8 s on 4 vCPUs (Intel Xeon).", "r²SCAN single point, 5 runs (11 atoms): from 20 s (200 k-points, light settings) to 43 s (200 k-points, spin-polarised, light settings) on 4 vCPUs (Intel Xeon), summing to 2.8 min.", "r²SCAN relaxation, 2 runs (11 atoms, 4 steps): 6 s (200 k-points) and 10 s (396 k-points) on 16 vCPUs (AMD EPYC).", "r²SCAN single point with band energies (11 atoms, 225 k-points, bands at 98 k-points): 23 s on 16 vCPUs (Intel Xeon).", "Together these used 22 vCPU-minutes."]}}